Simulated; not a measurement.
{"formula": "MoTe2", "space_group": "P6_3/mmc", "property": "point defect", "of": {"defect": "Sb on Te's site"}, "method": {"name": "HSE06 supercell at one k-point, with the atoms relaxed from where r²SCAN+rVV10 left them after a search in PBEsol, and corrected for its size, with r²SCAN+rVV10's changes of energy in a larger supercell of 114 atoms", "program": "VASP 6.6.1, with our DFT code for the band gap and the permittivities, and pydefect 0.10.1 for the correction", "known_error": "Only two deep acceptors' levels were checked, which were 0.06 and 0.13 eV deeper than measured; those tests had no larger supercell and no relaxation in the hybrid."}, "notes": ["Charges from +1 to −1 were calculated, in a supercell of 54 atoms whose images lie 10.6 Å apart. There, at one mean-value k-point, away from Γ, VASP relaxed nine defect structures with PBEsol, and then, with r²SCAN+rVV10, the best at each charge that the defect held. A relaxation stops, often at its first step in the second functional, once it is predicted to gain under 4 meV more in the first or 8 meV in the second, and that gain is counted. One that runs out of steps may have up to 50 meV left. The size correction (after Kumagai and Oba) uses a static permittivity of 9 to 20 by axis.", "Only the nearest neighbours are listed, so longer bonds may be left out.", "The remaining notes are on the crystal's structure and ground state.", "Without spin–orbit coupling, a narrow gap in r²SCAN+rVV10 of a compound of Sb, Te, Hg or Tl can be too wide as well as too narrow."], "caution": "Some of these results are doubtful; see the notes after them.", "structure": {"cell": {"a": 3.542, "c": 14.18}, "sites": [["Mo", "2c", "1/3", "2/3", 0.25], ["Te", "4f", "1/3", "2/3", 0.6234]], "relaxed_in": "r²SCAN+rVV10", "starting_structure": "a measured one from the Crystallography Open Database"}, "values": {"host_band_gap_eV": 1.21, "stable_charges": [0, -1], "further_charges_may_be_stable": true, "transition_levels": [{"charges": "0/-1", "above_valence_band_eV": null, "below_conduction_band_eV": null}]}, "ground_state": {"method": "r²SCAN+rVV10", "program": "our DFT code", "energy_above_hull_meV_per_atom": 0, "magnetic_order": "none"}, "notes_on_the_results": {"notes": ["VASP then relaxed the perfect cell and three of the defect's structures in HSE06, on the same lattice but without dispersion forces. The perfect cell's atoms moved by up to 0.02 Å, which gained 0.18 eV, and the defect's structures were given the same moves beforehand. The valence-band top is the perfect cell's highest level, moved by r²SCAN's step from its k-point to the true top. The gap of 1.21 eV is HSE06's by our DFT code on r²SCAN's structure, plus the 0.02 eV by which relaxing widened it at the cell's k-point. These values leave out spin–orbit coupling, which narrows the ground state's gap by 0.02 eV.", "A carrier is widely spread in the hybrid. In so small a cell its exchange with itself and the size correction then make its level too deep, so that isn't settled. In our tests such acceptors came out 0.15 to 0.35 eV deeper than measured.", "With r²SCAN+rVV10, VASP also relaxed the states that are stable or nearly so in a larger supercell, of 114 atoms whose images lie 15.4 Å apart, and corrected them likewise. That changed their energies by +0.04 eV at 0 and −0.02 eV at −1. HSE06 wasn't run in that cell, and its energies at those charges are given the same changes.", "As the Fermi level rises through the gap, the defect's charge goes from 0 to −1. (0/−1) isn't settled, and came out 0.21 eV above the valence-band top and 1.00 eV below the conduction-band bottom. No positive state was found to be stable in the gap.", "Counting from the valence-band top, the study from r²SCAN+rVV10's energies, in HSE06's gap of 1.19 eV on r²SCAN's structure, has (0/−1) shallow, about 0.076 eV from the valence-band top by a hydrogen-like model.", "At a charge of −1, it has 3 Mo at 2.75 Å, where Te had 3 Mo at 2.70 Å. At a charge of 0, with one unpaired electron and 55% of the atoms' spin on five Mo and one Sb, it has 3 Mo at 2.72 Å, where Te had 3 Mo at 2.70 Å.", "The defect's own relaxation in HSE06 gained 0.00 eV at 0 and 0.00 eV at −1. At a charge of 0 a carrier has a wide orbital, which in so small a cell gains up to 0.09 eV too much by exchange with itself, so it may be bound that much less.", "The following capture's numbers are only for information, and aren't settled, since its level isn't. At a charge of 0 the defect can capture an electron from the conduction-band bottom, which frees 1.00 eV. The atoms then move, by 2.1 amu^½ Å in mass-weighted distance, and give 0.04 eV to phonons, so the emission peaks at 0.96 eV. They relax too little within the cell for the phonons' energy to be told from noise, but by a classical estimate the band is 0.11 eV wide at half its height at 300 K. As it came, that energy is 23 meV, for a Huang–Rhys factor of 1.8, which is only for information. The two states' parabolas cross 5.4 eV up, which is the classical barrier to capture without light. Any error in HSE06's gap passes into these energies.", "These further numbers aren't settled. A state at a charge of +1 isn't counted, since a carrier is held only weakly or loosely, and a distortion that wasn't calculated might trap it. If it is counted, then by HSE06's own states, at +1, 0 and −1, (+1/−1) lies 0.21 eV above the valence-band top. The energy of so spread a hole depends on the cell. At its one k-point, the perfect crystal's highest filled level lies 0.13 eV below the valence-band top, and the hole gains up to 0.09 eV by exchange with itself."]}, "run_times": {"this_property": ["Our DFT code, r²SCAN single point, 2 runs (6 atoms): 9 s (363 k-points) and 11 s (98 k-points) on 4 vCPUs.", "Our DFT code, r²SCAN single point with band energies, 3 runs (6 atoms): from 5 s (243 k-points, bands at 14 k-points) to 10 s (243 k-points, bands at 91 k-points) on 4 vCPUs, summing to 21 s.", "Our DFT code, HSE06 single point with band energies (6 atoms, 128 k-points, bands at 3 k-points): 39 s on 16 vCPUs (AMD EPYC).", "Our DFT code, HSE06 single point (6 atoms, 128 k-points): 21 s on 16 vCPUs (AMD EPYC).", "Our DFT code, r²SCAN DFPT Γ-point phonons, permittivity and Born charges with their ground state (6 atoms, 243 k-points, 243-point k-mesh for the density and further k-points of its own for the field's response): 24 s on 16 vCPUs (AMD EPYC).", "pydefect, finite-size charge corrections, 14 runs: 2 to 3 s each on 4 vCPUs, summing to 34 s.", "Its runs, timed or not, include those on the perfect crystal, and the semilocal search for the defect's structures."]}}